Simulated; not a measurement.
{"formula": "ScZr3Co2", "space_group": "Pmc2_1", "property": "altermagnetism and spin splitting", "method": {"name": "r²SCAN", "program": "The DFT code and BoltzTraP2 26.3.1", "known_error": "Its classing of a given order agreed with a second analysis for all 137 antiferromagnets in our tests, and r²SCAN overstated the largest splitting by 40% in the one metal that we set against photoemission (Yang et al., arXiv:2405.12575)."}, "notes": ["The remaining notes are on the crystal's structure and ground state.", "r²SCAN puts the magnetic metals Cr, Fe and Co too low in energy beside many of their compounds, so one that has been made can seem unstable, most of all where that element is among its competing phases.", "r²SCAN can give a metal moments that are too large, or that the real one lacks, and can choose the wrong order."], "structure": {"cell": {"a": 3.243, "b": 8.767, "c": 8.045}, "sites": [["Sc", "2a", 0, 0.075, 0], ["Zr", "2a", 0, 0.2811, 0.3509], ["Zr", "2b", 0.5, 0.2061, 0.6677], ["Zr", "2b", 0.5, 0.4427, 0.0217], ["Co", "2a", 0, 0.4275, 0.748], ["Co", "2b", 0.5, 0.065, 0.2754]], "relaxed_in": "r²SCAN", "starting_structure": "a calculated one from the Alexandria database"}, "values": {"is_altermagnet": true, "largest_spin_moment_within_a_sphere_μB": 1.1, "wave_type": "d", "mean_splitting_in_the_top_1_eV_of_filled_states_eV": 0.033, "mean_splitting_in_the_bottom_1_eV_of_empty_states_eV": 0.026, "largest_splitting_in_those_filled_states_eV": 0.282, "largest_spin_polarisation_of_a_current_percent": null, "is_clearly_below_other_sorts_of_order": false, "best_other_order_less_best_altermagnet_meV_per_magnetic_atom": 1.4}, "ground_state": {"method": "r²SCAN", "program": "dft", "energy_above_hull_meV_per_atom": 106, "magnetic_order": "antiferromagnetic"}, "notes_on_the_results": {"notes": ["In the calculated order, spins are parallel out to 3.24 Å, and opposed in all of the Co2–Co2 pairs at 4.18 Å and in all of the Co1–Co1 pairs at 4.22 Å. An element's sites are numbered as they come in the structure. The real crystal's pattern can be another.", "It is an altermagnet, of d-wave type. No translation or inversion takes one spin's atoms to the other's, but a twofold screw rotation does. So the two spins' bands are split, with a sign that changes across two surfaces through Γ. Of the orders that were searched, the best that isn't an altermagnet lies within 4 meV per Co of it, which is too close to rank. An order that alternates from cell to cell is no altermagnet. For each of the 7 distinct ways to double the cell, the one that is most like this order was also run, with no atom moved from this order's own relaxed structure. The lowest of those, which alternates across the (001) planes, lies 12 meV per Co higher. The energy that is given for the best other order counts the lowest of the doubled cells too.", "The splittings leave out spin–orbit coupling, and are between each band and the same band of the other spin at its k-point. A mean splitting is over a mesh of 1,009 k-points that is skewed to keep off the planes where symmetry allows no splitting. The largest splitting found in the top 1 eV of the filled states is 0.28 eV, between −0.77 and −0.48 eV from the Fermi level, at a point near k = (0, 0.31, 0.19). Bands are paired in order of energy, which understates a splitting where they cross. By BoltzTraP2, at 300 K and with one relaxation time for both spins, a current is polarised by 1% at most, which is less than the k-mesh resolves. Here k is in the reciprocal axes of the conventional cell."]}, "run_times": {"this_property": ["r²SCAN single point with band energies (12 atoms, 384 k-points, bands at 504 k-points, spin-polarised): 98 s on 16 vCPUs (AMD EPYC).", "BoltzTraP2, band interpolation and Boltzmann transport for one spin (12 atoms, 10 bands, 248 irreducible k-points): 3 s on 16 vCPUs (AMD EPYC).", "r²SCAN single point, 12 runs (spin-polarised): from 21 s (12 atoms, 192 k-points) to 2.7 min (24 atoms, 96 k-points) on 16 vCPUs, summing to 22 min.", "Together these used 6.4 vCPU-hours."]}}